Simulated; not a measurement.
{"series": "The Σ19 (331)[1-10] symmetric tilt boundary in rock salt crystals", "what_changes": "the crystal", "about": "These values are gathered from the members' own records, and the series may have further members that aren't given here. A pair of members is compared in the methods that have both. The methods disagree on it if two put it in opposite orders, each by more than any stated margin, and it's otherwise too close to tell if one is within that margin. Signs are counted likewise. A percentage is null where the mean size is within the margin. Agreement between methods doesn't show that they're right.", "quantities": [{"quantity": "the boundary's energy, in J/m²", "methods_and_checks": [{"for": ["HfN", "TaC", "TiC", "ZrN"], "about": "DFT at 0 K in the DFT code, on the lowest form that a search with potentials found, but for any that was set aside. r²SCAN relaxed it, and PBEsol and RPBE are single points, scaled to their own bulk volumes. The boundary has the crystal's own composition. The parted faces keep the boundary's repeat, or a small multiple of it, with no larger reconstruction, and may keep part of the boundary. A larger repeat or a further search may find a weaker cut. Our energies of conducting compounds' boundaries have no lab check, as we found no usable measurement."}, {"for": ["MgO"], "about": "DFT at 0 K in the DFT code, on the lowest form that a search with potentials found, but for any that was set aside. r²SCAN relaxed it, and HSE06 and PBEsol are single points, scaled to their own bulk volumes. The boundary has the crystal's own composition. The parted faces keep the boundary's repeat, or a small multiple of it, with no larger reconstruction, and may keep part of the boundary. A larger repeat or a further search may find a weaker cut. Too few measurements could be compared to pass or fail our energies of oxides' boundaries. The mean error of r²SCAN was 0.83 J/m² for 2 loosely measured polycrystals, MgO and Al₂O₃ (45% of their size). Two or three ordered boundaries stood for each."}, {"for": ["TiN"], "about": "DFT at 0 K in the DFT code, on the lowest form that a search with potentials found, but for any that was set aside. r²SCAN relaxed it, and PBEsol and RPBE are single points, scaled to their own bulk volumes. The boundary has the crystal's own composition. The parted faces keep the boundary's repeat, with no larger reconstruction, and may keep part of the boundary. A larger repeat or a further search may find a weaker cut. Our energies of conducting compounds' boundaries have no lab check, as we found no usable measurement."}], "members": [{"member": "HfN", "r²SCAN": 1.895, "PBEsol": 2.214, "RPBE": 1.679}, {"member": "MgO", "r²SCAN": 2.281, "HSE06": 2.236, "PBEsol": 2.135}, {"member": "TaC", "r²SCAN": 1.992, "PBEsol": 2.057, "RPBE": 1.813}, {"member": "TiC", "r²SCAN": 2.05, "PBEsol": 2.072, "RPBE": 1.728}, {"member": "TiN", "r²SCAN": 2.339, "PBEsol": 2.397, "RPBE": 1.956}, {"member": "ZrN", "r²SCAN": 2.195, "PBEsol": 2.416, "RPBE": 1.972}], "agreement": {"margin": 0.02, "all methods": {"on_each_member's_sign": {"agree": 6, "disagree": 0}, "on_each_pair's_order": {"agree": 9, "disagree": 5, "too_close_to_tell": 1}}, "PBEsol against r²SCAN": {"on_each_member's_sign": {"agree": 6, "disagree": 0}, "on_each_pair's_order": {"agree": 9, "disagree": 4, "too_close_to_tell": 2}, "mean_difference": 0.0898, "mean_absolute_difference_as_percent_of_the_mean_size": 6.5, "mean_absolute_difference_in_changes_between_members_as_percent_of_their_mean_size": 90.6}, "RPBE against r²SCAN": {"on_each_member's_sign": {"agree": 5, "disagree": 0}, "on_each_pair's_order": {"agree": 8, "disagree": 1, "too_close_to_tell": 1}, "mean_difference": -0.265, "mean_absolute_difference_as_percent_of_the_mean_size": 12.6, "mean_absolute_difference_in_changes_between_members_as_percent_of_their_mean_size": 47.1}}}, {"quantity": "the work of separation, in J/m²", "methods_and_checks": [{"for": ["HfN", "TaC", "TiC", "ZrN"], "about": "DFT at 0 K in the DFT code, on the lowest form that a search with potentials found, but for any that was set aside. r²SCAN relaxed it, and PBEsol and RPBE are single points, scaled to their own bulk volumes. The boundary has the crystal's own composition. The parted faces keep the boundary's repeat, or a small multiple of it, with no larger reconstruction, and may keep part of the boundary. A larger repeat or a further search may find a weaker cut. Our energies of conducting compounds' boundaries have no lab check, as we found no usable measurement."}, {"for": ["MgO"], "about": "DFT at 0 K in the DFT code, on the lowest form that a search with potentials found, but for any that was set aside. r²SCAN relaxed it, and HSE06 and PBEsol are single points, scaled to their own bulk volumes. The boundary has the crystal's own composition. The parted faces keep the boundary's repeat, or a small multiple of it, with no larger reconstruction, and may keep part of the boundary. A larger repeat or a further search may find a weaker cut. Too few measurements could be compared to pass or fail our energies of oxides' boundaries. The mean error of r²SCAN was 0.83 J/m² for 2 loosely measured polycrystals, MgO and Al₂O₃ (45% of their size). Two or three ordered boundaries stood for each."}, {"for": ["TiN"], "about": "DFT at 0 K in the DFT code, on the lowest form that a search with potentials found, but for any that was set aside. r²SCAN relaxed it, and PBEsol and RPBE are single points, scaled to their own bulk volumes. The boundary has the crystal's own composition. The parted faces keep the boundary's repeat, with no larger reconstruction, and may keep part of the boundary. A larger repeat or a further search may find a weaker cut. Our energies of conducting compounds' boundaries have no lab check, as we found no usable measurement."}], "members": [{"member": "HfN", "r²SCAN": 3.03, "PBEsol": 3.26, "RPBE": 2.32}, {"member": "MgO", "r²SCAN": 1.84, "HSE06": 1.58, "PBEsol": 1.73}, {"member": "TaC", "r²SCAN": 4.19, "PBEsol": 4.48, "RPBE": 3.42}, {"member": "TiC", "r²SCAN": 3.8, "PBEsol": 4.02, "RPBE": 3.04}, {"member": "TiN", "r²SCAN": 2.83, "PBEsol": 3.06, "RPBE": 2.03}, {"member": "ZrN", "r²SCAN": 2.73, "PBEsol": 2.94, "RPBE": 2.06}], "agreement": {"margin": 0.04, "all methods": {"on_each_member's_sign": {"agree": 6, "disagree": 0}, "on_each_pair's_order": {"agree": 14, "disagree": 0, "too_close_to_tell": 1}}, "PBEsol against r²SCAN": {"on_each_member's_sign": {"agree": 6, "disagree": 0}, "on_each_pair's_order": {"agree": 15, "disagree": 0}, "mean_difference": 0.178, "mean_absolute_difference_as_percent_of_the_mean_size": 7.0, "mean_absolute_difference_in_changes_between_members_as_percent_of_their_mean_size": 13.7}, "RPBE against r²SCAN": {"on_each_member's_sign": {"agree": 5, "disagree": 0}, "on_each_pair's_order": {"agree": 9, "disagree": 0, "too_close_to_tell": 1}, "mean_difference": -0.742, "mean_absolute_difference_as_percent_of_the_mean_size": 22.4, "mean_absolute_difference_in_changes_between_members_as_percent_of_their_mean_size": 8.2}}}, {"quantity": "the excess volume, in Å³/Å²", "methods_and_checks": [{"for": ["HfN", "TaC", "TiC", "ZrN"], "about": "DFT at 0 K in the DFT code, on the lowest form that a search with potentials found, but for any that was set aside. r²SCAN relaxed it, and PBEsol and RPBE are single points, scaled to their own bulk volumes. The boundary has the crystal's own composition. The parted faces keep the boundary's repeat, or a small multiple of it, with no larger reconstruction, and may keep part of the boundary. A larger repeat or a further search may find a weaker cut. Our energies of conducting compounds' boundaries have no lab check, as we found no usable measurement."}, {"for": ["MgO"], "about": "DFT at 0 K in the DFT code, on the lowest form that a search with potentials found, but for any that was set aside. r²SCAN relaxed it, and HSE06 and PBEsol are single points, scaled to their own bulk volumes. The boundary has the crystal's own composition. The parted faces keep the boundary's repeat, or a small multiple of it, with no larger reconstruction, and may keep part of the boundary. A larger repeat or a further search may find a weaker cut. Too few measurements could be compared to pass or fail our energies of oxides' boundaries. The mean error of r²SCAN was 0.83 J/m² for 2 loosely measured polycrystals, MgO and Al₂O₃ (45% of their size). Two or three ordered boundaries stood for each."}, {"for": ["TiN"], "about": "DFT at 0 K in the DFT code, on the lowest form that a search with potentials found, but for any that was set aside. r²SCAN relaxed it, and PBEsol and RPBE are single points, scaled to their own bulk volumes. The boundary has the crystal's own composition. The parted faces keep the boundary's repeat, with no larger reconstruction, and may keep part of the boundary. A larger repeat or a further search may find a weaker cut. Our energies of conducting compounds' boundaries have no lab check, as we found no usable measurement."}], "members": [{"member": "HfN", "r²SCAN": 0.68}, {"member": "MgO", "r²SCAN": 0.46}, {"member": "TaC", "r²SCAN": 0.37}, {"member": "TiC", "r²SCAN": 0.34}, {"member": "TiN", "r²SCAN": 0.51}, {"member": "ZrN", "r²SCAN": 0.62}]}]}